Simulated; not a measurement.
{"material": "amorphous SrTiO₃", "defect": "interstitial Cu", "method": "These results are calculated by density functional theory, in the hybrid HSE06 unless a key names another functional. The film is modelled by 6 periodic cells, with no surface, which were chosen from 8 for a low energy and a wide gap. First the learned potential PET-MAD-S 1.6 quenched them from the melt at about 60 K/ps, with springs to keep hot anions from pairing. r²SCAN then aged each by keeping whichever of over 100 local disturbances lowered it, and r²SCAN+rVV10 relaxed it to zero stress. Plain r²SCAN then relaxed its atoms once more. Each site is a random hollow of a cell. The film only relaxes about the defect, and isn't melted or annealed with it, so an impurity that was there during growth may be bonded otherwise. The search can move the defect by a bond or more, and to another place at each charge. Our plane-wave PAW DFT code relaxed each charge at fixed volume and spin, first in r²SCAN (500 eV) from distorted starts and from the neighbouring charges' structures, and then in HSE06 (450 eV) from the best of those, at Γ. Spin–orbit coupling and zero-point motion are left out. Charged cells have Kumagai and Oba's correction, and vertical levels that of Gake et al., both in our own code, with the film's dielectric constants from perturbation theory in r²SCAN, at Γ in one to three of its cells.", "known_error": "In our tests, mostly on vacancies, H and main-group guests in oxides and nitrides, a site's thermodynamic level in HSE06 moved by 0.05 eV in VASP at the same structures (root mean square), by 0.2 in a cell four times as large, and by 0.2 with 60% more starts, which moved a mean of six sites by 0.1. Most hardly moved, and a few by 1 eV or more. Those starts moved HSE06's vertical levels by 0.4 eV, and formation energies in both HSE06 and r²SCAN by 0.2, apart from two sites in Si₃N₄. Where we compared them, HSE06's gaps of such cells lay from about 1.5 eV under measured ones (SiO₂ and AlN) to about 1 over (Nb₂O₅), so whether a level near an edge is in a real film's gap isn't settled.", "check_against_measurements": "In HSE06, eleven vertical levels in amorphous oxides were 0.9 eV from measured absorption, photoemission and detrapping energies (root mean square), which misses our bar of 0.6, though an absorption also has the attraction that these leave out. The error in a change was 1.2 eV, against 2.1 for predicting none. HSE06's thermodynamic levels in two silicate glasses failed against redox potentials in melts: under 80% of pairs were in order, and changes were worse than predicting none. A melt compensates each charge and these cells don't, and the errors follow the defect's charge, by about 1 eV for each unit.", "definitions": "A level is the Fermi level at which two relaxed charges are equal in energy, whatever barrier lies between them. A vertical level keeps the atoms of its first charge, and has no attraction between electron and hole. Each method's edges are its own highest filled and lowest empty levels of the same cell with nothing added. They can be tail states, and they and the film's own traps can lie on the miscoordinated atoms that a fast quench leaves. U is the level at which a charge gains an electron less that at which it loses one. It is given only at sites where every carrier is on or beside the defect, and the spin on the Cu changes in both steps with no bond between anions made or broken, so its mean needn't be the difference of the mean levels. A carrier counts as spread if under about half of it lies in a sphere of 15 atoms' volume. So small a cell can't hold a shallow, hydrogen-like state. A state with no unpaired electron is spin-restricted. Each method has its own state of each charge, which is the lowest that it found, except that one with a spread carrier has to be 0.7 eV lower to count, and one with a carrier trapped elsewhere 0.5 eV. Charges that weren't tried can be lower, as the film itself can trap further carriers. A bond is any contact within 0.45 Å of the covalent radii's sum that no third atom bridges at over 80°. Formation energies have the Fermi level at the method's own valence edge, and exchange atoms with fcc Cu. They leave out what the glass itself gained, where undoing the defect shows a gain. If the Cu held all the change, its formal valence would be the charge. An atom's spin or share is that in its Voronoi cell.", "charges_tried": ["+3", "+2", "+1", "0", "−1"], "site": "3 of 6", "place_angstrom": [6.77, 6.8, 9.69], "the_host_cells_atoms_by_number_of_bonds_in_r2scan": {"O": {"3": 5, "4": 50, "5": 7, "6": 1}, "Sr": {"6": 7, "7": 8, "8": 5, "9": 1}, "Ti": {"4": 3, "5": 11, "6": 7}}, "structure_before_relaxing_made_from_the_r2scan_host": {"lattice_angstrom": [[11.276, 0.061, 0.362], [0.058, 11.04, -0.125], [0.376, -0.13, 12.025]], "positions_angstrom": {"O1": [2.14, 9.88, 2.9], "O2": [3.63, 4.56, 11.23], "O3": [3.22, 4.97, 8.41], "O4": [2.1, 11.0, 0.43], "O5": [11.29, 9.67, 11.74], "O6": [5.73, 1.64, 10.66], "O7": [7.1, 1.14, 0.83], "O8": [6.98, 6.11, 3.68], "O9": [2.59, 9.4, 5.46], "O10": [4.28, 10.55, 9.58], "O11": [4.63, 5.08, 3.17], "O12": [5.54, 3.71, 0.81], "O13": [1.53, 6.75, 10.02], "O14": [5.35, 9.68, 12.7], "O15": [8.97, 7.04, 8.96], "O16": [0.37, 9.31, 8.55], "O17": [8.07, 4.92, 1.52], "O18": [10.39, 0.98, 8.86], "O19": [9.94, 7.05, 2.75], "O20": [-0.15, 11.78, 5.2], "O21": [0.63, 2.52, 0.6], "O22": [6.67, 8.73, 8.62], "O23": [0.37, 2.01, 3.26], "O24": [2.42, 8.28, 0.55], "O25": [10.29, 5.78, 11.93], "O26": [4.2, 2.72, 5.02], "O27": [6.93, 2.51, 6.36], "O28": [7.71, 4.92, 7.4], "O29": [10.54, 0.25, 1.98], "O30": [6.43, 3.23, 3.22], "O31": [10.13, 1.13, 11.49], "O32": [0.64, 5.27, 1.4], "O33": [10.93, 3.56, 9.68], "O34": [10.04, 6.41, 5.45], "O35": [6.11, 11.62, 7.82], "O36": [1.06, 6.45, 7.1], "O37": [7.2, 9.19, 2.48], "O38": [3.29, 2.39, 9.82], "O39": [5.06, 2.98, 8.04], "O40": [6.09, 7.84, 5.69], "O41": [0.86, 4.46, 4.18], "O42": [3.58, 0.94, 7.33], "O43": [8.44, 3.21, 11.34], "O44": [5.76, 6.49, 1.13], "O45": [10.09, 4.33, 3.09], "O46": [8.73, 1.11, 3.95], "O47": [5.36, 5.22, 5.94], "O48": [4.18, 8.35, 2.67], "O49": [6.08, 4.64, 9.6], "O50": [1.18, 0.4, 10.26], "O51": [10.3, 9.67, 4.11], "O52": [8.26, 2.51, 8.84], "O53": [4.23, 1.44, 2.59], "O54": [9.02, 9.31, 6.89], "O55": [5.28, 0.24, 5.3], "O56": [1.52, 2.73, 6.12], "O57": [1.11, 7.37, 3.73], "O58": [2.7, 3.57, 2.29], "O59": [9.91, 3.28, 6.23], "O60": [3.58, 7.83, 8.31], "O61": [3.52, 6.88, 4.87], "O62": [9.04, 9.82, 9.95], "O63": [7.53, 8.25, 11.92], "Sr64": [7.97, 4.18, 5.0], "Sr65": [3.69, 2.02, 12.33], "Sr66": [10.15, 5.21, 7.72], "Sr67": [8.67, 10.24, 0.58], "Sr68": [9.08, 2.47, 1.73], "Sr69": [6.44, 10.2, 10.55], "Sr70": [2.88, 4.71, 5.82], "Sr71": [5.87, 6.55, 7.92], "Sr72": [1.45, 1.84, 8.29], "Sr73": [8.78, 0.91, 6.92], "Sr74": [6.44, 11.49, 3.05], "Sr75": [0.22, 8.78, 1.76], "Sr76": [10.63, 7.65, 10.56], "Sr77": [1.16, 4.5, 11.0], "Sr78": [7.72, 5.71, 11.25], "Sr79": [2.66, 0.68, 4.68], "Sr80": [0.17, 8.72, 6.07], "Sr81": [8.3, 8.18, 4.55], "Sr82": [3.26, 5.99, 1.32], "Sr83": [2.47, 9.2, 10.27], "Sr84": [4.75, 9.56, 6.96], "Ti85": [6.33, 5.07, 2.27], "Ti86": [11.11, 6.03, 4.12], "Ti87": [11.38, 2.72, 5.44], "Ti88": [0.38, 0.63, 0.08], "Ti89": [5.36, 6.47, 4.74], "Ti90": [2.29, 6.6, 8.41], "Ti91": [4.55, 3.09, 3.28], "Ti92": [6.87, 2.4, 11.86], "Ti93": [0.91, 3.57, 2.28], "Ti94": [6.06, 8.39, 1.34], "Ti95": [9.81, 5.61, 1.68], "Ti96": [2.75, 8.32, 4.05], "Ti97": [10.36, 0.39, 3.93], "Ti98": [4.26, 4.02, 9.63], "Ti99": [9.67, 2.36, 10.08], "Ti100": [4.56, 1.1, 8.98], "Ti101": [6.92, 3.5, 8.09], "Ti102": [8.45, 8.73, 8.5], "Ti103": [3.23, 9.59, 1.41], "Ti104": [5.26, 1.64, 6.4], "Ti105": [10.87, 10.64, 9.9], "Cu106": [6.77, 6.8, 9.69]}}, "gap_in_hse06_ev": 4.63, "gap_in_r2scan_ev": 3.29, "levels": [{"charges": "+3/+2", "above_valence_edge_in_hse06_ev": 0.15, "below_conduction_edge_in_hse06_ev": 4.48, "above_valence_edge_in_r2scan_ev": -0.1}, {"charges": "+2/+1", "above_valence_edge_in_hse06_ev": 1.71, "below_conduction_edge_in_hse06_ev": 2.92, "above_valence_edge_in_r2scan_ev": 0.93}, {"charges": "+1/0", "above_valence_edge_in_hse06_ev": 3.57, "below_conduction_edge_in_hse06_ev": 1.06, "above_valence_edge_in_r2scan_ev": 3.27, "notes_on_hse06": ["Here a carrier lies mainly on the film's atoms beyond the defect's first neighbours at charge 0, in a trap that the film has anyway or that the defect made."]}, {"charges": "0/−1", "above_valence_edge_in_hse06_ev": 3.98, "below_conduction_edge_in_hse06_ev": 0.65, "above_valence_edge_in_r2scan_ev": 2.99, "notes_on_hse06": ["Here a carrier lies mainly on the film's atoms beyond the defect's first neighbours at charge 0 and −1, in a trap that the film has anyway or that the defect made."]}], "vertical_levels": [{"from_charge": "+3", "to_charge": "+2", "above_valence_edge_in_hse06_ev": 1.91, "below_conduction_edge_in_hse06_ev": 2.72}, {"from_charge": "+2", "to_charge": "+1", "above_valence_edge_in_hse06_ev": 3.13, "below_conduction_edge_in_hse06_ev": 1.5}, {"from_charge": "+1", "to_charge": "+2", "above_valence_edge_in_hse06_ev": 0.14, "below_conduction_edge_in_hse06_ev": 4.49}], "u_by_charge_in_hse06_ev": {"+2": 1.55}, "states_in_hse06": [{"charge": "+3", "unpaired_electrons": 0, "carriers": "on or beside the defect", "lowest_of_the_charges_tried_at_fermi_levels": "below 0.15 eV", "formation_energy_in_r2scan_ev": -1.43, "correction_included_in_hse06_ev": 1.19, "bonds_of_the_added_Cu": "O at 1.81, O at 1.81, O at 1.82, O at 1.93, Sr at 2.83 Å", "other_minima": [{"uncorrected_energy_over_this_in_hse06_ev": -0.39, "unpaired_electrons": 2, "carriers": "some trapped elsewhere in the film"}, {"uncorrected_energy_over_this_in_hse06_ev": 0.08, "unpaired_electrons": 0}], "unpaired_electrons_tried_in_either_method": [0, 2], "starts": {"HSE06": 3, "r²SCAN": 18}, "largest_force_ev_per_angstrom": 0.012, "relaxed_positions_of_atoms_that_moved_over_0.15_angstrom": {"O2": [3.44, 4.51, 11.35], "O3": [3.5, 5.07, 8.31], "O5": [11.42, 9.66, 11.84], "O6": [5.73, 1.43, 10.79], "O8": [6.59, 6.75, 3.0], "O10": [4.37, 10.67, 9.36], "O11": [4.56, 5.17, 2.89], "O12": [5.51, 3.74, 0.58], "O13": [1.74, 6.6, 10.02], "O14": [5.35, 9.67, 12.91], "O15": [9.45, 6.93, 9.02], "O16": [0.56, 9.21, 8.67], "O17": [7.93, 5.06, 1.34], "O18": [10.51, 0.77, 8.87], "O22": [6.81, 8.01, 9.45], "O25": [10.34, 5.64, 11.89], "O26": [4.1, 2.81, 4.95], "O27": [6.8, 2.62, 6.15], "O28": [7.82, 4.79, 7.92], "O30": [6.37, 3.44, 3.0], "O31": [10.18, 0.97, 11.49], "O33": [10.79, 3.46, 9.7], "O35": [6.11, 11.87, 7.65], "O38": [3.4, 2.53, 9.75], "O39": [5.62, 3.28, 8.84], "O40": [6.05, 7.98, 5.58], "O41": [0.72, 4.45, 4.14], "O42": [3.67, 1.36, 7.3], "O43": [8.42, 2.93, 11.25], "O44": [5.42, 6.58, 0.65], "O45": [9.9, 4.35, 3.0], "O47": [5.75, 5.34, 5.49], "O49": [5.72, 5.63, 10.1], "O51": [10.3, 9.72, 4.27], "O52": [8.35, 2.12, 8.75], "O53": [4.28, 1.59, 2.51], "O54": [8.82, 9.14, 7.19], "O55": [5.08, 0.24, 5.18], "O56": [1.08, 3.18, 6.43], "O59": [9.66, 3.26, 6.09], "O62": [9.2, 9.59, 10.11], "O63": [7.32, 8.19, 12.06], "Sr64": [7.9, 4.25, 4.77], "Sr66": [10.4, 5.09, 7.57], "Sr69": [6.33, 10.15, 10.74], "Sr70": [2.75, 4.78, 5.73], "Sr71": [5.82, 6.39, 7.71], "Sr73": [8.84, 0.64, 6.87], "Sr76": [10.95, 7.58, 10.73], "Sr77": [1.07, 4.33, 11.0], "Sr78": [8.34, 5.16, 10.51], "Sr79": [2.55, 0.71, 4.48], "Sr80": [0.16, 8.61, 6.23], "Sr82": [2.99, 6.06, 1.26], "Sr83": [2.64, 9.24, 10.24], "Sr84": [4.6, 9.62, 6.89], "Ti85": [6.15, 5.05, 1.86], "Ti87": [11.23, 2.78, 5.51], "Ti89": [5.34, 6.71, 4.5], "Ti91": [4.47, 3.21, 3.21], "Ti92": [6.87, 2.25, 11.9], "Ti94": [5.98, 8.28, 1.74], "Ti98": [4.3, 4.33, 9.82], "Ti99": [9.71, 2.1, 10.02], "Ti100": [4.7, 1.31, 9.03], "Ti101": [7.15, 3.17, 7.89], "Ti102": [8.54, 8.44, 8.81], "Ti104": [5.15, 1.63, 6.21], "Ti105": [11.01, 10.52, 9.98], "Cu106": [6.31, 7.07, 11.05]}}, {"charge": "+2", "unpaired_electrons": 1, "carriers": "on or beside the defect", "lowest_of_the_charges_tried_at_fermi_levels": "above 0.15 eV and below 1.71 eV", "formation_energy_in_r2scan_ev": -1.53, "correction_included_in_hse06_ev": 0.71, "bonds_of_the_added_Cu": "O at 1.83, O at 1.91, O at 1.92 Å", "atoms_with_most_spin": [{"atom": "Cu106", "spin": 0.66}, {"atom": "O2", "spin": 0.18, "from_the_added_atom_angstrom": 1.9, "bonds": "Ti at 1.90, Cu at 1.92, Sr at 2.43, Sr at 2.54 Å"}, {"atom": "O49", "spin": 0.12, "from_the_added_atom_angstrom": 1.8, "bonds": "Cu at 1.83, Ti at 1.97, Sr at 2.43, Sr at 2.55 Å"}], "unpaired_electrons_tried_in_either_method": [1], "starts": {"HSE06": 1, "r²SCAN": 16}, "largest_force_ev_per_angstrom": 0.018, "relaxed_positions_of_atoms_that_moved_over_0.15_angstrom": {"O1": [2.16, 9.79, 2.75], "O2": [3.42, 5.01, 11.43], "O3": [3.0, 4.88, 8.47], "O6": [5.75, 1.48, 10.87], "O7": [7.2, 1.19, 0.97], "O10": [4.28, 10.75, 9.4], "O14": [5.37, 9.81, 12.79], "O15": [8.92, 7.15, 8.85], "O18": [10.51, 1.07, 8.85], "O22": [6.69, 8.89, 8.5], "O24": [2.82, 8.15, 0.16], "O25": [10.25, 5.92, 12.0], "O27": [6.86, 2.54, 6.21], "O28": [7.77, 4.79, 7.55], "O35": [6.15, 12.05, 7.86], "O38": [3.39, 2.65, 10.06], "O39": [5.53, 3.49, 8.88], "O42": [3.71, 1.52, 7.48], "O43": [8.32, 3.22, 11.23], "O49": [5.39, 5.84, 10.12], "O52": [8.37, 2.34, 8.76], "O55": [5.15, 0.19, 5.36], "O57": [1.18, 7.32, 3.59], "Sr71": [6.13, 6.56, 7.92], "Sr72": [1.52, 2.11, 8.42], "Sr73": [8.94, 0.88, 6.84], "Sr77": [1.05, 4.62, 11.07], "Sr79": [2.6, 0.68, 4.5], "Sr82": [3.08, 5.97, 1.8], "Sr83": [2.43, 9.36, 10.09], "Ti98": [4.14, 4.35, 9.8], "Ti100": [4.69, 1.37, 9.14], "Ti101": [7.07, 3.23, 7.93], "Ti103": [3.29, 9.53, 1.27], "Cu106": [4.16, 6.75, 11.12]}}, {"charge": "+1", "unpaired_electrons": 0, "carriers": "on or beside the defect", "lowest_of_the_charges_tried_at_fermi_levels": "above 1.71 eV and below 3.57 eV", "formation_energy_in_r2scan_ev": -0.59, "correction_included_in_hse06_ev": 0.24, "bonds_of_the_added_Cu": "O at 1.85, O at 1.89, Sr at 2.93, Sr at 3.66 Å", "other_minima": [{"uncorrected_energy_over_this_in_hse06_ev": 0.13, "unpaired_electrons": 0}], "unpaired_electrons_tried_in_either_method": [0, 2], "starts": {"HSE06": 3, "r²SCAN": 15}, "largest_force_ev_per_angstrom": 0.028, "relaxed_positions_of_atoms_that_moved_over_0.15_angstrom": {"O1": [2.16, 9.81, 2.75], "O2": [3.37, 4.54, 11.52], "O3": [2.94, 4.86, 8.57], "O6": [5.78, 1.41, 10.86], "O7": [7.23, 1.2, 0.98], "O10": [4.31, 10.69, 9.36], "O14": [5.42, 9.84, 12.84], "O15": [8.93, 7.14, 8.83], "O22": [6.69, 8.87, 8.48], "O24": [2.79, 8.24, 0.18], "O25": [10.22, 5.92, 12.0], "O27": [6.85, 2.56, 6.18], "O28": [7.74, 4.79, 7.52], "O35": [6.19, 12.08, 7.82], "O38": [3.43, 2.5, 9.93], "O39": [5.57, 3.5, 8.96], "O42": [3.73, 1.39, 7.42], "O43": [8.35, 3.2, 11.22], "O44": [5.79, 6.5, 1.29], "O47": [5.25, 5.25, 6.07], "O49": [5.32, 5.86, 10.16], "O52": [8.4, 2.38, 8.73], "Sr69": [6.33, 10.05, 10.55], "Sr71": [6.07, 6.53, 7.95], "Sr72": [1.55, 2.08, 8.4], "Sr73": [8.93, 0.88, 6.83], "Sr77": [1.03, 4.62, 11.05], "Sr78": [7.56, 5.72, 11.35], "Sr79": [2.59, 0.67, 4.51], "Sr82": [3.17, 5.95, 1.6], "Sr83": [2.43, 9.35, 10.08], "Ti98": [4.14, 4.36, 9.9], "Ti100": [4.7, 1.33, 9.13], "Ti101": [7.04, 3.22, 7.92], "Ti103": [3.3, 9.59, 1.28], "Cu106": [4.27, 7.07, 11.08]}}, {"charge": "0", "unpaired_electrons": 1, "carriers": "some trapped elsewhere in the film", "lowest_of_the_charges_tried_at_fermi_levels": "above 3.57 eV and below 3.98 eV", "formation_energy_in_r2scan_ev": 2.68, "bonds_of_the_added_Cu": "O at 1.85, O at 1.88, Sr at 2.93, Sr at 3.60 Å", "atoms_with_most_spin": [{"atom": "Ti88", "spin": 0.86, "from_the_added_atom_angstrom": 5.8, "bonds": "O at 1.91, O at 1.98, O at 2.12, O at 2.14, O at 2.15, O at 2.19 Å"}], "other_minima": [{"uncorrected_energy_over_this_in_hse06_ev": 0.64, "unpaired_electrons": 1, "carriers": "on or beside the defect"}], "unpaired_electrons_tried_in_either_method": [1], "starts": {"HSE06": 2, "r²SCAN": 21}, "largest_force_ev_per_angstrom": 0.041, "relaxed_positions_of_atoms_that_moved_over_0.15_angstrom": {"O1": [2.18, 9.79, 2.73], "O2": [3.38, 4.54, 11.51], "O3": [2.96, 4.86, 8.57], "O4": [2.29, 10.89, 0.32], "O6": [5.78, 1.39, 10.85], "O7": [7.24, 1.2, 0.97], "O10": [4.32, 10.67, 9.34], "O14": [5.48, 9.83, 12.89], "O15": [8.91, 7.12, 8.81], "O21": [0.59, 2.66, 0.65], "O22": [6.68, 8.86, 8.47], "O24": [2.87, 8.2, 0.19], "O25": [10.22, 5.9, 12.0], "O27": [6.84, 2.55, 6.16], "O28": [7.74, 4.78, 7.49], "O35": [6.19, 12.07, 7.81], "O38": [3.44, 2.49, 9.92], "O39": [5.58, 3.47, 8.94], "O42": [3.73, 1.38, 7.41], "O43": [8.35, 3.19, 11.2], "O44": [5.79, 6.48, 1.29], "O47": [5.26, 5.24, 6.07], "O49": [5.35, 5.82, 10.14], "O52": [8.4, 2.38, 8.71], "Sr69": [6.32, 10.01, 10.57], "Sr71": [6.09, 6.52, 7.94], "Sr72": [1.55, 2.05, 8.41], "Sr73": [8.94, 0.87, 6.82], "Sr77": [1.03, 4.61, 11.07], "Sr78": [7.57, 5.71, 11.37], "Sr79": [2.58, 0.66, 4.49], "Sr82": [3.18, 5.96, 1.6], "Sr83": [2.44, 9.32, 10.13], "Ti98": [4.15, 4.35, 9.9], "Ti100": [4.71, 1.31, 9.13], "Ti101": [7.04, 3.21, 7.9], "Ti103": [3.31, 9.64, 1.24], "Cu106": [4.33, 7.05, 11.08]}}, {"charge": "−1", "unpaired_electrons": 2, "carriers": "some trapped elsewhere in the film", "lowest_of_the_charges_tried_at_fermi_levels": "above 3.98 eV", "formation_energy_in_r2scan_ev": 5.66, "correction_included_in_hse06_ev": -0.01, "bonds_of_the_added_Cu": "O at 1.85, O at 1.88, Sr at 2.94, Sr at 3.62 Å", "atoms_with_most_spin": [{"atom": "Ti88", "spin": 0.86, "from_the_added_atom_angstrom": 5.8, "bonds": "O at 1.92, O at 1.98, O at 2.11, O at 2.12, O at 2.15, O at 2.21 Å"}, {"atom": "Ti86", "spin": 0.77, "from_the_added_atom_angstrom": 6.3, "bonds": "O at 1.80, O at 1.99, O at 2.08, O at 2.17, O at 2.20, O at 2.33 Å"}], "other_minima": [{"uncorrected_energy_over_this_in_hse06_ev": 0.45, "unpaired_electrons": 2}], "unpaired_electrons_tried_in_either_method": [0, 2], "starts": {"HSE06": 4, "r²SCAN": 22}, "largest_force_ev_per_angstrom": 0.01, "relaxed_positions_of_atoms_that_moved_over_0.15_angstrom": {"O1": [2.24, 9.86, 2.75], "O2": [3.37, 4.56, 11.52], "O3": [2.96, 4.86, 8.58], "O4": [2.3, 10.9, 0.31], "O6": [5.78, 1.37, 10.86], "O7": [7.24, 1.19, 0.99], "O10": [4.32, 10.65, 9.35], "O14": [5.48, 9.84, 12.87], "O15": [8.91, 7.14, 8.79], "O19": [9.84, 7.2, 2.65], "O22": [6.69, 8.87, 8.47], "O24": [2.84, 8.21, 0.2], "O27": [6.84, 2.56, 6.17], "O28": [7.75, 4.76, 7.53], "O32": [0.57, 5.37, 1.53], "O35": [6.19, 12.09, 7.83], "O38": [3.44, 2.49, 9.94], "O39": [5.59, 3.49, 8.97], "O42": [3.73, 1.38, 7.43], "O43": [8.34, 3.18, 11.22], "O44": [5.77, 6.47, 1.3], "O47": [5.27, 5.25, 6.11], "O49": [5.34, 5.84, 10.16], "O52": [8.39, 2.35, 8.73], "O57": [1.29, 7.39, 3.57], "Sr69": [6.34, 10.01, 10.57], "Sr71": [6.14, 6.52, 7.97], "Sr72": [1.55, 2.06, 8.42], "Sr73": [8.98, 0.9, 6.81], "Sr77": [1.01, 4.6, 11.1], "Sr78": [7.55, 5.68, 11.41], "Sr79": [2.57, 0.67, 4.52], "Sr82": [3.16, 5.99, 1.64], "Sr83": [2.43, 9.31, 10.14], "Ti98": [4.14, 4.36, 9.92], "Ti100": [4.7, 1.3, 9.14], "Ti101": [7.04, 3.2, 7.92], "Ti102": [8.46, 8.85, 8.41], "Ti103": [3.32, 9.66, 1.24], "Cu106": [4.32, 7.05, 11.1]}}]}